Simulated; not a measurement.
{"material": "amorphous SiO₂/largely crystalline HfO₂ with an oxide layer of 50% Ge and 50% Rb, at 3.6×10¹⁴ cations/cm²", "family": "thinner and thicker dipole layers between amorphous silica and largely crystalline hafnia", "design": {"dopant": "Rb", "codopant": "Ge", "share": 50, "cations": 4}, "added_cations_1e14_per_cm2": {"Ge": 1.81, "Rb": 1.81}, "method": "Learned potentials made this structure. NEP89 quenched the two films, and PET-MAD relaxed them, and then, with every mass set to 25 u, melted the middle of the stack at 5000 K, held it at 3200 K for 4.5 ps, cooled it to 1400 K in 9 ps and then to 100 K, and relaxed it. r²SCAN at 500 eV (PAW, Γ point, dipole correction) then relaxed it for up to 12 steps, towards 0.12 eV/Å. Atoms tagged 0 stayed where the potentials put them, and those tagged 2 moved as one body. The undoped stacks' and crystalline oxides' values were calculated beforehand in the DFT code, with the same PAW files. A threshold shift is the vacuum step of a blank, which is the same stack with a layer of HfO₂, less this stack's. The blank's layer has as many cations as this one. What HSE06 adds to the blank is taken from a blank with eight. No cell was tested for whether bonds still join the silica to the hafnia.", "check_against_measurements": "At this dose the method failed its check. With La, Al and Y, mean shifts from the blank were 0.165 V off, where predicting no shift gives 0.166, though the three came out in the measured order. From the stack with no layer, which wasn't the check's zero, they were 0.05 V off. The measured values were interpolated or scaled from other doses, and the other elements and quantities are unchecked at this one. No measured shift was compared for Ge. No measured shift was compared for Rb.", "limits": "There is no silicon channel, gate metal or fixed charge, and the layer was put at the interface by hand. The potentials have no explicit long-range electrostatics. PET-MAD's energies favour large dipoles more than r²SCAN's do, so it probably exaggerates differences between layers. The slab's free faces can set its gap. The melt's height is fixed by an assumed volume for each oxide, which the added thickness mostly repeats.", "note": "This is one small glass. Its step scatters from glass to glass by 0.6 to 1.2 V, depending on the layer, so only the mean of many is a prediction. A state's shares are as the DFT code divides it among the atoms, and another division would give other shares.", "zero_of_the_shifts": "The blank only adds HfO₂ to HfO₂, which should shift nothing, yet its vacuum step lies 0.21 ± 0.05 V from that of the stack with no layer, for an unknown cause. So the zero of these shifts is unsure by about that much, and those from the blank were mostly more negative than the measured ones.", "threshold_shift_of_all_cells_V": {"mean": -0.811, "standard_error": 0.086, "cells": 125, "mean_from_the_stack_with_no_layer": -0.596}, "r2SCAN": {"vacuum_step_hafnia_less_silica_eV": -0.436, "slab_gap_eV": 3.742, "highest_filled_state_shares": {"O": 0.95, "Si": 0.0, "Hf": 0.05, "Ge": 0.0, "Rb": 0.0}, "lowest_empty_state_shares": {"O": 0.62, "Si": 0.08, "Hf": 0.09, "Ge": 0.19, "Rb": 0.02}, "threshold_shift_V": -0.787, "largest_force_left_eV_per_angstrom": 0.102, "dopants": {"Ge": {"effective_coordination_number": 3.83, "oxygen_bond_angstrom": 1.772, "share_of_its_oxygens_on_Si": 0.0, "share_of_its_oxygens_on_Hf": 0.83}, "Rb": {"effective_coordination_number": 8.19, "oxygen_bond_angstrom": 3.02, "share_of_its_oxygens_on_Si": 0.35, "share_of_its_oxygens_on_Hf": 0.71}}, "Si_O_Si_bridges": 47, "oxygens_on_one_Si": 2, "O_O_bonds": 0}, "structure_from_the_learned_potentials": {"cell_angstrom": [10.5, 10.5, 28.0], "elements": "O O Si O Si O Si O O O O Si O Si O O Si O O O O O O Si O O O O Si O O O Si Si Si O O Si O O Si O Si O O Si Si O O Si O Si Si O Si Si O O O O O O O O O O O Si O O Si Si Hf O O Hf O Hf Hf O O O O O O Hf O Hf O O O O O Hf Hf O Hf Hf O O Hf Hf O O Hf Hf Hf O O Hf O Hf O O O O O O Hf Hf O O O Hf O Hf O O O O O O O O O O O O Hf O O O Hf Hf Ge Rb O Ge Rb O O O O", "tags": "111000110001001010101111110011110111101001001100010100001011100110110101222222112212222211212222122111211211212111222212121211211121111121121121111111111", "positions_angstrom": [[7.226, 2.64, 10.599], [3.375, 5.6, 9.92], [0.456, 6.229, 10.998], [10.055, 2.446, 9.068], [4.059, 4.326, 6.118], [10.076, 6.903, 7.91], [3.305, 6.425, 11.304], [7.956, 1.324, 12.613], [9.13, 8.247, 6.031], [6.52, 6.773, 7.873], [8.006, 0.011, 5.963], [4.493, 9.204, 10.838], [5.602, 4.932, 6.052], [1.937, 6.441, 5.81], [1.05, 7.245, 9.861], [5.473, 0.71, 6.701], [6.092, 5.316, 11.819], [7.048, 4.171, 8.105], [7.134, 6.575, 12.016], [9.766, 10.467, 7.816], [8.941, 0.38, 10.275], [5.636, 8.36, 10.044], [4.143, 0.138, 10.075], [4.025, 1.593, 9.335], [5.41, 2.326, 8.902], [9.745, 6.985, 11.764], [3.003, 5.303, 5.272], [2.064, 6.485, 7.436], [8.914, 0.165, 11.875], [6.544, 3.982, 12.683], [1.434, 4.011, 8.98], [4.57, 5.865, 12.22], [3.913, 1.186, 6.545], [8.276, 7.625, 11.462], [6.441, 3.468, 9.428], [4.784, 9.711, 12.353], [0.859, 4.968, 15.229], [9.46, 9.825, 6.326], [5.954, 4.798, 10.276], [7.665, 1.368, 8.158], [1.809, 9.397, 6.068], [8.096, 7.702, 9.846], [6.841, 5.403, 7.05], [6.835, 9.361, 8.077], [8.306, 9.138, 12.115], [0.416, 3.381, 10.069], [6.793, 7.977, 8.932], [0.389, 10.054, 5.542], [3.007, 0.001, 5.835], [4.299, 0.566, 13.135], [3.948, 2.685, 5.826], [3.001, 4.267, 9.1], [1.074, 7.456, 8.271], [0.328, 6.162, 5.505], [9.141, 1.09, 8.832], [9.542, 6.713, 6.383], [2.705, 0.958, 12.723], [3.537, 4.511, 7.599], [5.314, 1.751, 12.529], [4.456, 0.422, 14.726], [10.292, 4.796, 10.608], [3.166, 1.264, 7.99], [1.465, 8.93, 7.631], [0.938, 2.498, 11.341], [3.371, 8.033, 11.049], [2.218, 7.992, 5.306], [10.463, 0.292, 12.403], [6.78, 2.41, 12.165], [8.254, 5.712, 6.27], [3.383, 2.928, 10.025], [6.946, 0.243, 7.207], [1.109, 1.476, 12.628], [9.894, 8.986, 22.29], [2.89, 2.489, 20.722], [8.139, 4.893, 22.717], [8.142, 1.079, 21.202], [9.888, 2.491, 20.719], [4.641, 1.079, 21.205], [4.532, 5.383, 17.624], [9.616, 1.641, 16.756], [2.89, 7.737, 20.705], [1.142, 10.131, 22.722], [3.663, 9.35, 17.52], [8.145, 10.135, 22.723], [9.892, 5.21, 20.902], [6.392, 8.988, 22.294], [6.39, 10.464, 20.913], [1.144, 6.324, 21.185], [6.466, 1.454, 16.97], [3.13, 1.612, 16.879], [4.638, 10.134, 22.728], [10.346, 7.159, 16.91], [9.897, 7.737, 20.702], [2.892, 3.742, 22.303], [6.391, 3.746, 22.298], [8.14, 2.449, 22.674], [2.794, 2.622, 18.556], [9.89, 3.743, 22.301], [9.893, 10.464, 20.907], [7.967, 3.796, 18.536], [4.68, 0.364, 16.825], [7.754, 4.898, 16.809], [4.643, 2.447, 22.678], [9.873, 4.261, 17.034], [6.613, 7.85, 18.527], [1.142, 1.078, 21.201], [9.898, 2.688, 18.566], [8.175, 1.296, 19.041], [1.142, 7.688, 22.661], [9.996, 7.992, 18.724], [1.142, 4.887, 22.719], [1.224, 5.347, 17.316], [5.897, 4.028, 16.912], [6.302, 9.458, 17.307], [6.392, 5.21, 20.897], [8.145, 7.695, 22.656], [6.387, 2.49, 20.718], [2.894, 5.207, 20.905], [2.736, 8.059, 18.602], [8.142, 6.328, 21.183], [8.588, 6.311, 15.197], [4.643, 4.891, 22.719], [8.209, 6.628, 18.989], [2.892, 8.986, 22.293], [1.087, 1.456, 19.063], [8.026, 0.189, 17.303], [1.138, 2.444, 22.675], [4.693, 6.888, 19.058], [9.703, 4.383, 13.389], [8.924, 9.444, 15.822], [6.394, 7.74, 20.704], [0.755, 2.101, 14.07], [2.919, 4.212, 17.06], [4.656, 1.302, 18.984], [1.062, 9.138, 18.554], [0.078, 7.551, 14.207], [4.645, 7.694, 22.656], [8.382, 9.154, 18.593], [6.219, 2.724, 18.587], [2.892, 10.462, 20.909], [1.098, 6.546, 19.072], [6.331, 6.482, 17.071], [4.642, 6.326, 21.184], [9.917, 3.198, 15.215], [9.438, 7.848, 15.55], [1.293, 10.322, 15.897], [2.872, 6.674, 17.144], [10.183, 5.812, 14.164], [3.593, 3.519, 14.492], [1.812, 6.063, 11.947], [1.105, 3.892, 18.734], [8.027, 3.604, 15.343], [4.555, 3.953, 19.039]]}, "structure_after_r2SCAN": {"cell_angstrom": [10.5, 10.5, 28.0], "elements": "O O Si O Si O Si O O O O Si O Si O O Si O O O O O O Si O O O O Si O O O Si Si Si O O Si O O Si O Si O O Si Si O O Si O Si Si O Si Si O O O O O O O O O O O Si O O Si Si Hf O O Hf O Hf Hf O O O O O O Hf O Hf O O O O O Hf Hf O Hf Hf O O Hf Hf O O Hf Hf Hf O O Hf O Hf O O O O O O Hf Hf O O O Hf O Hf O O O O O O O O O O O O Hf O O O Hf Hf Ge Rb O Ge Rb O O O O", "tags": "111000110001001010101111110011110111101001001100010100001011100110110101222222112212222211212222122111211211212111222212121211211121111121121121111111111", "positions_angstrom": [[7.325, 2.73, 10.553], [3.373, 5.622, 9.904], [0.451, 6.254, 10.986], [10.055, 2.446, 9.068], [4.059, 4.326, 6.118], [10.076, 6.903, 7.91], [3.314, 6.462, 11.281], [7.947, 1.383, 12.58], [9.13, 8.247, 6.031], [6.52, 6.773, 7.873], [8.006, 0.011, 5.963], [4.499, 9.235, 10.836], [5.602, 4.932, 6.052], [1.937, 6.441, 5.81], [1.066, 7.265, 9.852], [5.473, 0.71, 6.701], [6.119, 5.374, 11.805], [7.048, 4.171, 8.105], [7.156, 6.633, 11.998], [9.766, 10.467, 7.816], [8.956, 0.39, 10.277], [5.636, 8.371, 10.044], [4.145, 0.144, 10.04], [4.021, 1.612, 9.339], [5.418, 2.343, 8.942], [9.78, 7.094, 11.727], [3.003, 5.303, 5.272], [2.064, 6.485, 7.436], [8.94, 0.234, 11.886], [6.582, 4.035, 12.652], [1.426, 4.05, 8.926], [4.592, 5.92, 12.19], [3.913, 1.186, 6.545], [8.294, 7.696, 11.46], [6.443, 3.507, 9.434], [4.768, 9.789, 12.338], [1.214, 5.52, 15.048], [9.46, 9.825, 6.326], [5.96, 4.843, 10.266], [7.665, 1.368, 8.158], [1.809, 9.397, 6.068], [8.103, 7.745, 9.842], [6.841, 5.403, 7.05], [6.835, 9.361, 8.077], [8.333, 9.204, 12.128], [0.396, 3.442, 10.012], [6.793, 7.977, 8.932], [0.389, 10.054, 5.542], [3.007, 0.001, 5.835], [4.33, 0.716, 13.031], [3.948, 2.685, 5.826], [2.991, 4.285, 9.094], [1.074, 7.456, 8.271], [0.328, 6.162, 5.505], [9.141, 1.09, 8.832], [9.542, 6.713, 6.383], [2.721, 1.062, 12.652], [3.537, 4.511, 7.599], [5.314, 1.839, 12.279], [4.597, 0.745, 14.606], [10.261, 4.86, 10.519], [3.166, 1.264, 7.99], [1.465, 8.93, 7.631], [0.961, 2.597, 11.274], [3.375, 8.068, 11.035], [2.218, 7.992, 5.306], [10.475, 0.448, 12.422], [6.812, 2.477, 12.092], [8.254, 5.712, 6.27], [3.365, 2.948, 10.007], [6.946, 0.243, 7.207], [1.142, 1.626, 12.582], [10.228, 9.608, 22.093], [3.225, 3.111, 20.524], [8.474, 5.515, 22.519], [8.477, 1.701, 21.004], [10.223, 3.113, 20.521], [4.976, 1.701, 21.007], [4.87, 5.975, 17.42], [9.937, 2.212, 16.6], [3.225, 8.359, 20.508], [1.476, 10.753, 22.525], [4.006, 9.943, 17.421], [8.48, 10.757, 22.525], [10.227, 5.832, 20.705], [6.727, 9.61, 22.097], [6.725, 11.086, 20.715], [1.478, 6.947, 20.987], [6.784, 2.042, 16.751], [3.466, 2.207, 16.687], [4.973, 10.757, 22.53], [10.728, 7.796, 16.677], [10.232, 8.359, 20.505], [3.227, 4.364, 22.106], [6.726, 4.368, 22.101], [8.474, 3.071, 22.476], [3.133, 3.234, 18.363], [10.225, 4.366, 22.103], [10.228, 11.086, 20.709], [8.3, 4.398, 18.361], [4.999, 0.931, 16.684], [8.092, 5.509, 16.651], [4.978, 3.069, 22.481], [10.204, 4.853, 16.857], [6.946, 8.446, 18.325], [1.477, 1.7, 21.003], [10.24, 3.292, 18.39], [8.482, 1.896, 18.838], [1.476, 8.311, 22.463], [10.329, 8.586, 18.518], [1.477, 5.509, 22.521], [1.571, 5.941, 17.116], [6.247, 4.631, 16.736], [6.627, 10.054, 17.129], [6.726, 5.833, 20.699], [8.479, 8.317, 22.458], [6.722, 3.112, 20.52], [3.228, 5.83, 20.707], [3.059, 8.625, 18.431], [8.477, 6.95, 20.985], [8.95, 6.875, 15.008], [4.978, 5.514, 22.521], [8.55, 7.224, 18.763], [3.226, 9.608, 22.095], [1.426, 2.068, 18.856], [8.35, 0.79, 17.101], [1.472, 3.066, 22.478], [5.028, 7.478, 18.855], [10.045, 4.88, 13.261], [9.231, 10.025, 15.579], [6.728, 8.362, 20.506], [0.869, 2.405, 13.957], [3.26, 4.803, 16.861], [4.996, 1.906, 18.781], [1.396, 9.724, 18.396], [0.409, 8.091, 13.964], [4.98, 8.316, 22.458], [8.729, 9.749, 18.363], [6.561, 3.323, 18.383], [3.226, 11.084, 20.712], [1.418, 7.138, 18.867], [6.668, 7.096, 16.864], [4.977, 6.948, 20.986], [10.204, 3.734, 15.076], [9.79, 8.439, 15.316], [1.636, 10.854, 15.845], [3.199, 7.275, 16.942], [10.522, 6.345, 14.0], [3.644, 3.836, 14.318], [1.823, 6.097, 11.919], [1.446, 4.501, 18.54], [8.349, 4.172, 15.204], [4.894, 4.563, 18.845]]}, "run_times": ["melt and quench of 2 cells with the learned potential PET-MAD, 64 runs (153 atoms): 1,929 to 5,661 s each on 4 vCPUs (AMD EPYC, Intel Xeon).", "r²SCAN relaxation, 128 runs (153 atoms): 96 to 841 s each on 16 vCPUs (AMD EPYC, Intel Xeon).", "HSE06 single point, 4 runs (153 atoms): 446 to 728 s each on 16 vCPUs (AMD EPYC, Intel Xeon)."]}